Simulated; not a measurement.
{"formula": "BaRhIn2", "space_group": "Cmcm", "property": "surface energy and work function", "of": {"face": "(0 1 0)", "termination": "Ba, with 2 In at 1.37 Å beneath it as cut"}, "method": {"name": "r²SCAN on a slab", "program": "dft", "known_error": "In our r²SCAN tests, work functions were 0.2 eV too low on average and up to 0.7 (37 faces of 16 crystals), and five elements' mean surface energies within 21% of measurement; compounds' are untested."}, "notes": ["The surface stress is rough: in our test on one face of a metal, it went from 0.8 to 1.9 N/m with the mesh and the thickness.", "The cut breaks 22.0 Ba–In (3.71 Å) and 5.5 Ba–Rh (3.04 Å) bonds per nm², for the two new faces together.", "The slab is bare and stoichiometric. A learned potential (PET-OMat) chose its cut and starting positions, from which r²SCAN relaxed it. A reconstruction may have been missed, and no other thickness was tried."], "structure": {"cell": {"a": 4.514, "b": 11.519, "c": 8.041}, "sites": [["Ba", "4c", 0, 0.0491, 0.25], ["Rh", "4c", 0, 0.7852, 0.25], ["In", "8f", 0, 0.3321, 0.0555]], "relaxed_in": "r²SCAN", "starting_structure": "a calculated one from the Materials Project", "slab": {"atoms": 24, "thickness_A": 17.3, "surface_cell": {"a": 4.51, "b": 8.04, "gamma": 90.0}}}, "values": {"surface_energy_J_per_m2": 0.67, "work_function_eV": 2.01, "tensile_surface_stress_averaged_over_directions_N_per_m": 0.8, "outer_atoms_move_out_from_slab_middle_A": {"Ba": -0.1}}, "ground_state": {"method": "r²SCAN", "program": "dft", "energy_above_hull_meV_per_atom": 0, "magnetic_order": "none"}, "run_times": {"this_property": ["The learned potential PET-OMat, first guess at the structure, which DFT may not use (8 atoms): 10 s on 4 vCPUs (AMD EPYC).", "The learned potential PET-OMat, screening and relaxations of candidate slabs, 3 runs (at most 112 atoms): from 25 s (1 face) to 2.0 min (13 faces) on 16 vCPUs, summing to 3.0 min.", "r²SCAN relaxation in a fixed cell, 3 runs (cell with vacuum): from 28 s (16 atoms, 64 k-points, 5 steps) to 61 s (40 atoms, 20 k-points, 5 steps) on 16 vCPUs (AMD EPYC), summing to 2.2 min.", "r²SCAN single point, 6 runs: from 15 s (8 atoms, 1,008 k-points) to 56 s (40 atoms, 35 k-points, cell with vacuum) on 16 vCPUs (AMD EPYC), summing to 3.2 min.", "Together these used 2.3 vCPU-hours.", "These runs were for 3 cuts of its faces together."]}}